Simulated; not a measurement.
{"reaction": "[In(iBu)3]2 → 2 In(iBu)3", "what": "Splitting the dimer of triisobutylindium, in the gas", "ligands": {"iBu": "isobutyl"}, "about": "Each species is calculated as one uncharged molecule in vacuum, in its lowest form found, whatever its form in a real solid, liquid or vapour. Molecules are chosen to fill series, and some have never been made.", "series": ["Splitting the dimer of M(iBu)3, in the gas", "Splitting the dimer of InZ3, in the gas"], "method": {"program": "The DFT code, in Gaussian basis sets, with all electrons and scalar relativity (X2C).", "structures": "Shapes, conformers and spins were searched with the learned potential OrbMol-v2. The lowest few of each spin were then relaxed in PBE0-D3(BJ), which also gave the harmonic vibrations. That used x2c-TZVPPall on C and H, and the energies' basis on other atoms.", "energies": "Single points on those structures, each with a search for lower electronic states, in x2c-TZVPPall (quadruple zeta from K on) with added diffuse functions, and with no counterpoise correction. Open shells are unrestricted, and so is a singlet where that lowers it. Each species has the spin that is lowest in ωB97M-V, which is the main method. ωB97M(2) is a double hybrid.", "thermal_terms": "An ideal gas at 1 bar, of rigid rotors with PBE0-D3(BJ)'s unscaled harmonic vibrations. The entropy of modes under about 100 cm⁻¹ is damped by Grimme's formula. Only one conformer counts, so entropies and free energies of floppy molecules are rough. All the methods share these terms, and the spin–orbit shift.", "charges_and_bond_orders": "Intrinsic charges and spin populations come from the DFT code's own form of intrinsic atomic orbitals, and bond orders are Wiberg–Mayer indices in similar orbitals.", "spin_orbit_coupling": "Its shift is that of self-consistent two-component PBE0, in a triple-zeta basis with spin–orbit core potentials on heavy atoms. A light degenerate radical has its first-order lowering instead, and a free F, Cl or Br atom has its hydride's shift plus that lowering (an atom's from the DFT code's built-in PBE atom)."}, "check_against_measurements": "On 20 measured enthalpies of splitting dimers (halides of Li, Na, K, Al, Ga, In, Sn and Fe, and Al2Me6), ωB97M-V is off by a mean of 5 kJ/mol (3.1%), and passes the marks that were set beforehand. Its changes between like molecules are 14% off, and 28 of the 28 clear ones have the right sign. The other methods' mean errors are PBE0-D3(BJ) 3.7%, r²SCAN-D4 3.7%, ωB97M(2) 2.9%, CCSD(T) 1.5% on 12. CCSD(T)'s leaves out 2 cases with a free Cu atom or opposed spins, withheld by a rule made after this check showed that such values can be far off.", "check_of_the_search": "Of 139 random reactions that were searched again, with 2.5 times the effort and other random starts, 0 of 263 species and 2 of 32 saddles came out over 4 kJ/mol lower. The largest fall in a barrier was 41 kJ/mol (13%). The reaction enthalpies moved by a mean of 0.1 kJ/mol (0.04%). That leaves out 1 whose repeat hadn't ended.", "products_less_reactants": {"enthalpy_at_298_K_kJ_per_mol": {"ωB97M-V": 54.9, "PBE0-D3(BJ)": 47.6, "r²SCAN-D4": 47.6, "ωB97M(2)": 49.7}, "agreement": "The 4 values agree on its sign. They span 7 kJ/mol, or 13% of ωB97M-V's.", "its_parts_kJ_per_mol": {"ωB97M-V electronic energy": 61.9, "spin–orbit shift": -0.1, "PBE0-D3(BJ) zero-point energy": -4.9, "heating to 298 K": -2.0}, "PBE0-D3(BJ)_entropy_at_298_K_J_per_mol_K": 226, "ωB97M-V_Gibbs_energy_at_1_bar_kJ_per_mol": {"298 K": -12, "500 K": -61, "700 K": -109}, "D3(BJ)_dispersion's_part_of_PBE0's_value_kJ_per_mol": 51.1}, "ceilings_on_the_rate": {"method": "A rough ceiling, as no path was searched: the equilibrium constant, times the rate at which the two products would rejoin if every collision of hard spheres 5 Å across did so, and at most kT/h. A barrier to rejoining, a change of spin or the need to line up makes the real rate lower, perhaps by powers of ten. It's the forward rate alone, in the high-pressure limit, so a small molecule at a reactor's pressure can be far slower, and a surface far faster. The rates aren't checked against measurements, and an error of 10 kJ/mol changes one 8-fold at 300 °C. The methods share their entropies, whose error can be tenfold too, and isn't in the spread.", "200 °C": "In every method it's at the cap that kT/h sets, 10^13.0 per s, so the energies don't limit it.", "300 °C": "In every method it's at the cap that kT/h sets, 10^13.1 per s, so the energies don't limit it.", "400 °C": "In every method it's at the cap that kT/h sets, 10^13.1 per s, so the energies don't limit it."}, "species": [{"species": "[In(iBu)3]2", "name": "triisobutylindium dimer", "formula": "C24H54In2", "spin": "singlet", "starts_relaxed": {"by the learned potential": 104, "by DFT, until clearly higher": 3}, "in_PBE0-D3(BJ)": {"bonds_to_the_centre": [{"ligand": "iBu", "count": 4, "distances_Å": {"In–C": 2.182}, "bond_order": 0.84, "relaxed_force_constant_N_per_m": 173, "ligand's_intrinsic_charge_e": -0.26}, {"ligand": "iBu", "count": 2, "distances_Å": {"In–C": 2.228}, "bond_order": 0.76, "relaxed_force_constant_N_per_m": 129, "ligand's_intrinsic_charge_e": -0.24}], "angles_degrees": {"C–In–C": [112, 122, 125]}, "distance_between_the_centres_Å": 3.318, "bond_order_between_the_centres": 0.1, "centre's_charge_e": {"intrinsic": 0.78, "Bader": 1.19}, "dipole_moment_D": 0.36, "highest_filled_level_eV": -6.35, "orbital_gap_eV": 5.57, "zero_point_energy_kJ_per_mol": 1907.1, "entropy_at_298_K_J_per_mol_K": 992, "strongest_harmonic_infrared_bands_[cm⁻¹,km/mol]": [[3029, 175], [3037, 140], [3090, 247], [3101, 182], [3112, 429]], "atoms_Å": "In 0.000 0.000 0.000; C -3.453 -0.264 0.829; C -2.435 -0.741 1.854; C -2.114 -2.214 1.650; C -1.173 0.112 1.836; H -3.697 0.790 0.976; H -3.063 -0.376 -0.187; H -4.380 -0.838 0.893; H -2.898 -0.643 2.846; H -1.711 -2.384 0.644; H -1.371 -2.565 2.370; H -3.004 -2.839 1.750; H -0.512 -0.159 2.664; H -1.425 1.167 1.976; C 0.673 1.096 -3.302; C 0.191 -0.336 -3.126; C -0.405 -0.856 -4.429; C -0.803 -0.455 -1.975; H -0.171 1.760 -3.515; H 1.168 1.473 -2.404; H 1.380 1.183 -4.130; H 1.067 -0.956 -2.895; H -1.281 -0.264 -4.710; H 0.314 -0.801 -5.251; H -0.726 -1.895 -4.328; H -1.200 -1.475 -1.921; H -1.668 0.192 -2.162; C 2.449 -1.564 2.109; C 2.636 -1.496 0.601; C 1.906 -2.640 -0.086; C 2.224 -0.131 0.038; H 2.993 -0.762 2.612; H 1.393 -1.467 2.378; H 2.806 -2.516 2.508; H 3.708 -1.628 0.399; H 1.996 -2.582 -1.173; H 2.292 -3.610 0.235; H 0.836 -2.634 0.161; H 2.790 0.627 0.589; H 2.540 -0.043 -1.005; In 1.615 2.814 0.693; C 5.149 2.595 0.852; C 4.561 3.749 0.053; C 4.371 4.974 0.935; C 3.260 3.353 -0.633; H 5.296 1.713 0.224; H 4.482 2.312 1.673; H 6.113 2.864 1.289; H 5.292 4.015 -0.723; H 3.681 4.755 1.758; H 3.957 5.811 0.367; H 5.314 5.302 1.378; H 2.901 4.167 -1.271; H 3.418 2.494 -1.292; C 0.515 2.816 5.066; C 0.546 3.219 3.596; C 0.700 4.727 3.462; C 1.646 2.480 2.844; H 1.460 3.074 5.553; H 0.368 1.740 5.172; H -0.290 3.323 5.606; H -0.421 2.941 3.160; H 1.669 5.050 3.854; H -0.077 5.263 4.010; H 0.644 5.049 2.417; H 2.625 2.765 3.243; H 1.550 1.401 2.993; C 0.013 5.501 -0.545; C -0.366 4.198 -1.232; C -1.710 4.344 -1.935; C -0.389 3.031 -0.242; H 1.015 5.460 -0.104; H -0.694 5.734 0.257; H 0.009 6.338 -1.246; H 0.390 3.988 -1.998; H -1.980 3.426 -2.461; H -1.696 5.160 -2.664; H -2.501 4.556 -1.210; H -0.808 2.167 -0.773; H -1.095 3.238 0.570"}}, {"species": "In(iBu)3", "name": "triisobutylindium", "formula": "C12H27In", "spin": "singlet", "starts_relaxed": {"by the learned potential": 48, "by DFT, until clearly higher": 2}, "in_PBE0-D3(BJ)": {"bonds_to_the_centre": [{"ligand": "iBu", "count": 3, "distances_Å": {"In–C": 2.19}, "bond_order": 0.82, "relaxed_force_constant_N_per_m": 167, "ligand's_intrinsic_charge_e": -0.29}], "angles_degrees": {"C–In–C": [117, 119, 125]}, "centre's_charge_e": {"intrinsic": 0.87, "Bader": 1.2}, "dipole_moment_D": 0.39, "highest_filled_level_eV": -6.34, "orbital_gap_eV": 5.49, "zero_point_energy_kJ_per_mol": 951.1, "entropy_at_298_K_J_per_mol_K": 609, "strongest_harmonic_infrared_bands_[cm⁻¹,km/mol]": [[3034, 90], [3085, 162], [3097, 117], [3111, 144], [3118, 96]], "atoms_Å": "In 0.000 0.000 0.000; C 2.112 1.074 -2.728; C 2.353 -0.281 -2.081; C 3.304 -0.149 -0.901; C 1.051 -0.958 -1.666; H 1.648 1.767 -2.019; H 3.047 1.524 -3.068; H 1.444 0.990 -3.588; H 2.849 -0.915 -2.828; H 3.473 -1.112 -0.413; H 4.273 0.253 -1.203; H 2.892 0.538 -0.149; H 0.360 -1.008 -2.515; H 1.243 -1.991 -1.359; C -0.870 -3.584 2.623; C -0.600 -2.748 1.377; C -1.687 -2.984 0.337; C -0.474 -1.266 1.712; H -1.819 -3.289 3.081; H -0.929 -4.651 2.389; H -0.085 -3.444 3.368; H 0.350 -3.089 0.947; H -2.650 -2.611 0.698; H -1.805 -4.045 0.108; H -1.462 -2.472 -0.604; H 0.302 -1.109 2.469; H -1.407 -0.902 2.158; C -1.629 2.176 -2.277; C -1.888 2.349 -0.789; C -3.040 1.462 -0.340; C -0.632 2.095 0.041; H -2.520 2.408 -2.865; H -0.819 2.824 -2.619; H -1.339 1.145 -2.508; H -2.201 3.391 -0.632; H -3.223 1.554 0.732; H -3.966 1.705 -0.866; H -2.824 0.405 -0.546; H -0.816 2.353 1.088; H 0.188 2.730 -0.306"}}], "notes_on_the_results": {"remarks": ["The lowest dimer found is only partly bridged, by contacts that are longer than usual bonds."]}, "run_times": ["search over shapes, conformers and spins, with the learned potential OrbMol-v2, 2 runs (40 to 80 atoms): 406 to 4,072 s each on 4 vCPUs (AMD EPYC).", "PBE0-D3(BJ) relaxations and vibrations, in the DFT code (80 atoms): 158 s on one H200.", "single points in four functionals, with PBE0's charges and bond orders, in the DFT code (80 atoms): 56 s on one H200.", "PBE0-D3(BJ) relaxations and vibrations, in the DFT code (40 atoms): 660 s on 16 vCPUs (AMD EPYC).", "single points in four functionals, with PBE0's charges and bond orders, in the DFT code (40 atoms): 350 s on 16 vCPUs (AMD EPYC).", "PBE0 single points without and with spin–orbit coupling, in the DFT code (80 atoms): 91 s on 32 vCPUs (AMD EPYC).", "PBE0 single points without and with spin–orbit coupling, in the DFT code (40 atoms): 30 s on 16 vCPUs (Intel Xeon)."]}